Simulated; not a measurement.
{"formula": "BaHgGa2Br8", "space_group": "R-3", "property": "orbital make-up of the electronic states", "method": {"name": "r²SCAN+rVV10, with Löwdin's projections of the states", "program": "our DFT code", "known_error": "In our tests on 61 crystals, our DFT code and VASP agreed within 0.05 eV on a centre and 1 point on a share nine times in ten, but another choice of orbitals often changes a share by 10 to 60% of itself, and typically moves a centre by 0.1 eV, or by 0.3 for an early metal's d and 0.7 for a metal's p."}, "notes": ["Our DFT code projects the states on free atoms' orbitals, made orthogonal by Löwdin's method, and our own script averages over energy, so counts and shares are approximate.", "A shell's centre is the mean energy of the middle 80% of its filled states, over all its element's atoms, and its marks are the means around their 10% and 90% points. Its count includes its share of the bonds, so a formally empty shell has one too.", "Energies are from the valence-band top, and states are counted down to −17 eV. A shell may have gaps between its marks, so its centre is a mean and needn't be a level. Weight in a distant band can pull a mark far out, and the centre too.", "The shares of the highest filled and the lowest empty state are means over any states that are degenerate with them. Those within 0.3 eV can differ, since a flatter band nearby can outweigh that state.", "The empty d shell of Ba is projected on for the shares, and not for the counts.", "The d shell of Ba is wide enough to take in part of the neighbours' states, so its weight in the filled states can be too high.", "These states are calculated without spin–orbit coupling, which would split Ba 5p, Br 4p and Hg 5d.", "The remaining notes are on the crystal's structure and ground state.", "The gap of a halide in r²SCAN+rVV10 is typically 25 to 35% too narrow, by our tests."], "caution": "Some of these results are doubtful; see the notes after them.", "structure": {"cell": {"a": 6.985, "c": 29.263}, "sites": [["Ba", "3a", 0, 0, 0], ["Hg", "3b", 0, 0, 0.5], ["Ga", "6c", 0, 0, 0.2399], ["Br", "6c", 0, 0, 0.1623], ["Br", "18f", -0.0026, 0.3836, 0.9377]], "relaxed_in": "r²SCAN+rVV10", "starting_structure": "a calculated one from the Alexandria database"}, "values": {"filled_shells": {"Ba 5p": {"electrons_per_atom": 6.0, "centre_eV": -13.22, "lower_mark_eV": -13.6, "upper_mark_eV": -13.2}, "Hg 5d": {"electrons_per_atom": 10.0, "centre_eV": -3.84, "lower_mark_eV": -4.0, "upper_mark_eV": -3.7}, "Ga 4s": {"electrons_per_atom": 0.9, "centre_eV": -8.48, "lower_mark_eV": -15.8, "upper_mark_eV": -6.7}, "Ga 4p": {"electrons_per_atom": 1.6, "centre_eV": null, "lower_mark_eV": null, "upper_mark_eV": -3.3}, "Br 4p": {"electrons_per_atom": 5.4, "centre_eV": -2.82, "lower_mark_eV": -4.8, "upper_mark_eV": -1.6}}, "shares_within_0.3_eV_of_the_valence_band_top_percent": {"Br 4p": 17, "Ba 5d": 1, "the rest": 83}, "shares_within_0.3_eV_of_the_conduction_band_bottom_percent": {"Ga 4s": 38, "Br 4p": 31, "Ba 5d": 20, "Ga 4p": 1, "the rest": 11}, "shares_of_the_highest_filled_state_percent": {"Br 4p": 18, "the rest": 82}, "shares_of_the_lowest_empty_state_percent": {"Ga 4s": 36, "Br 4p": 29, "Ba 5d": 1, "Ga 4p": 1, "the rest": 34}}, "ground_state": {"method": "r²SCAN+rVV10", "program": "our DFT code", "energy_above_hull_meV_per_atom": 75, "magnetic_order": "none"}, "notes_on_the_results": {"notes": ["Part of Ga 4p lies far down, among the s bands, which pull its lower mark down to −15.6 eV, and can pull its centre too, which comes out at −7.41 eV, so neither is given as a value.", "The highest energy at which Ba 5p holds most of the states is −13.19 eV, and the next band begins 6.30 eV above that.", "The rest of the states lies in shells that aren't named, such as most elements' outer s, or in no orbital, as between the atoms. At the valence-band top it is so large that the named shells are a poor description. Most metals' empty p shells aren't projected on, so their neighbours' counts and shares take in part of that weight.", "The remaining notes are on the crystal's structure and ground state.", "The crystal's relaxation moved far from the starting structure.", "The crystal's strongest bonds, judged by their lengths, formed layers before its relaxation, and now form a three-dimensional network."]}, "run_times": {"this_property": ["Our DFT code, r²SCAN+rVV10 single point with density of states, 2 runs (12 atoms, 5×5×5 k-mesh, 10×10×10 k-mesh for the density of states): 59 to 61 s each on 16 vCPUs (Intel Xeon).", "Of these, the runs added for the analysis of the shells (methods run: r²SCAN+rVV10) used 16 vCPU-minutes.", "Of these, the runs added for the analysis of the band edges (methods run: r²SCAN+rVV10) used 16 vCPU-minutes.", "A calculation may also rest on runs that weren't added for it."]}}